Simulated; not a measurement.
{"series": "recombinative desorption, as the face changes (reaction: Cl* + H* → HCl(g); crystal: GaN; cover of the other sites: none; at two bonded surface atoms (Ga–Cl and N–H))", "what_changes": "the face", "about": "These values are gathered from the members' own records, and the series may have further members that aren't given here. A pair of members is compared in the methods that have both. The methods disagree on it if two put it in opposite orders, each by more than any stated margin, and it's otherwise too close to tell if one is within that margin. Signs are counted likewise. A percentage is null where the mean size is within the margin. Agreement between methods doesn't show that they're right.", "quantities": [{"quantity": "the reaction energy, in eV", "methods_and_checks": ["Plane-wave PAW DFT on slabs in the DFT code, with no zero-point terms. A learned potential proposed the structures, r²SCAN+rVV10 converged them, and any other method is a single point on those. This sort of step missed our check against measurements. Against 6 measured barriers to the desorption of H₂ from Si, Ge and diamond, and of HCl and HBr from Ge, with zero-point terms added and the lowest of our mechanisms for each, r²SCAN+rVV10 was off by 0.33 eV on average (15% of their mean size), and too high in 4. On the same structures the error was 0.34 eV (15%) in HSE06-D3(BJ), 0.43 eV (19%) in rev-vdW-DF2, 0.49 eV (21%) in RPBE. Of 8 differences over 0.3 eV between those cases, r²SCAN+rVV10 had the right sign in 8, and was off by 0.63 eV (39%) on average. Most of the references rest on desorption peaks with an assumed prefactor, and are uncertain by about 15%. The largest misses, on diamond, are each for one mechanism. RPBE has no dispersion term, so can put a state that dispersion binds, as it does a large adsorbed molecule, far too high. The methods' agreement is therefore also counted without it."], "members": [{"member": "(10-10)", "r²SCAN+rVV10": 3.18, "HSE06-D3(BJ)": 3.26, "rev-vdW-DF2": 2.89, "RPBE": 2.52, "ωB97M-V": 3.22}, {"member": "(11-20)", "note": "Its own record lists a doubt.", "r²SCAN+rVV10": 2.43, "HSE06-D3(BJ)": 2.49, "rev-vdW-DF2": 2.17, "RPBE": 1.76, "ωB97M-V": 2.45}], "agreement": {"margin": 0.03, "all methods but RPBE": {"on_each_member's_sign": {"agree": 2, "disagree": 0}, "on_each_pair's_order": {"agree": 1, "disagree": 0}}, "all methods": {"on_each_member's_sign": {"agree": 2, "disagree": 0}, "on_each_pair's_order": {"agree": 1, "disagree": 0}}, "HSE06-D3(BJ) against r²SCAN+rVV10": {"on_each_member's_sign": {"agree": 2, "disagree": 0}, "on_each_pair's_order": {"agree": 1, "disagree": 0}, "mean_difference": 0.07, "mean_absolute_difference_as_percent_of_the_mean_size": 2.5, "mean_absolute_difference_in_changes_between_members_as_percent_of_their_mean_size": 2.7}, "rev-vdW-DF2 against r²SCAN+rVV10": {"on_each_member's_sign": {"agree": 2, "disagree": 0}, "on_each_pair's_order": {"agree": 1, "disagree": 0}, "mean_difference": -0.275, "mean_absolute_difference_as_percent_of_the_mean_size": 9.8, "mean_absolute_difference_in_changes_between_members_as_percent_of_their_mean_size": 4.0}, "ωB97M-V against r²SCAN+rVV10": {"on_each_member's_sign": {"agree": 2, "disagree": 0}, "on_each_pair's_order": {"agree": 1, "disagree": 0}, "mean_difference": 0.03, "mean_absolute_difference_as_percent_of_the_mean_size": 1.1, "mean_absolute_difference_in_changes_between_members_as_percent_of_their_mean_size": 2.7}, "RPBE against r²SCAN+rVV10": {"on_each_member's_sign": {"agree": 2, "disagree": 0}, "on_each_pair's_order": {"agree": 1, "disagree": 0}, "mean_difference": -0.665, "mean_absolute_difference_as_percent_of_the_mean_size": 23.7, "mean_absolute_difference_in_changes_between_members_as_percent_of_their_mean_size": 1.3}}}]}